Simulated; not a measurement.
{"formula": "C8H24N2O4S", "space_group": "P4_2/nmc", "property": "orbital make-up of the electronic states", "method": {"name": "r²SCAN+rVV10, with Löwdin's projections of the states", "program": "our DFT code", "known_error": "In our tests on 61 crystals, our DFT code and VASP agreed within 0.05 eV on a centre and 1 point on a share nine times in ten, but another choice of orbitals often changes a share by 10 to 60% of itself, and typically moves a centre by 0.1 eV, or by 0.3 for an early metal's d and 0.7 for a metal's p."}, "notes": ["Our DFT code projects the states on free atoms' orbitals, made orthogonal by Löwdin's method, and our own script averages over energy, so counts and shares are approximate.", "A shell's centre is the mean energy of the middle 80% of its filled states, over all its element's atoms, and its marks are the means around their 10% and 90% points. Its count includes its share of the bonds, so a formally empty shell has one too.", "What a shell has below the lowest energy that is counted, as in the 2s bands of N, O and F, is left out, so its count can be short.", "Energies are from the valence-band top, and states are counted down to −12 eV. A shell may have gaps between its marks, so its centre is a mean and needn't be a level. Weight in a distant band can pull a mark far out, and the centre too.", "The shares of the highest filled and the lowest empty state are means over any states that are degenerate with them. Those within 0.3 eV can differ, since a flatter band nearby can outweigh that state.", "The remaining notes are on the crystal's structure and ground state.", "In a crystal of molecules, the gap in r²SCAN+rVV10 was typically 35 to 45% narrower than by G₀W₀ in our tests."], "caution": "Some of these results are doubtful; see the notes after them.", "values": {"filled_shells": {"C 2p": {"electrons_per_atom": 3.1, "centre_eV": -5.35, "lower_mark_eV": -7.9, "upper_mark_eV": -3.9}, "H 1s": {"electrons_per_atom": 0.6, "centre_eV": -5.5, "lower_mark_eV": -9.2, "upper_mark_eV": -4.0}, "O 2p": {"electrons_per_atom": 4.9, "centre_eV": -2.21, "lower_mark_eV": -6.1, "upper_mark_eV": 0.0}, "N 2p": {"electrons_per_atom": 2.3, "centre_eV": -6.29, "lower_mark_eV": -7.8, "upper_mark_eV": -4.0}, "S 3p": {"electrons_per_atom": 1.2, "centre_eV": -5.49, "lower_mark_eV": -6.0, "upper_mark_eV": -3.3}}, "shares_within_0.3_eV_of_the_valence_band_top_percent": {"O 2p": 97, "C 2p": 1, "the rest": 1}, "shares_within_0.3_eV_of_the_conduction_band_bottom_percent": {"C 2p": 31, "H 1s": 6, "N 2p": 3, "the rest": 60}, "shares_of_the_highest_filled_state_percent": {"O 2p": 97, "C 2p": 2, "the rest": 1}, "shares_of_the_lowest_empty_state_percent": {"C 2p": 34, "H 1s": 5, "N 2p": 1, "the rest": 61}}, "structure": {"origin_choice": 2, "cell": {"a": 7.384, "c": 10.864}, "sites": [["C", "8g", 0.25, 0.0851, 0.6396], ["C", "8g", 0.25, 0.085, 0.9803], ["H", "8g", 0.25, 0.5321, 0.5787], ["H", "8g", 0.25, 0.5339, 0.0396], ["H", "16h", 0.0894, 0.1281, 0.1963], ["H", "16h", 0.0915, 0.1286, 0.4235], ["O", "8g", 0.25, 0.5855, 0.329], ["N", "4d", 0.25, 0.25, 0.0601], ["S", "2a", 0.75, 0.25, 0.75]], "relaxed_in": "r²SCAN+rVV10", "starting_structure": "a measured one from the Crystallography Open Database"}, "ground_state": {"method": "r²SCAN+rVV10", "program": "our DFT code", "energy_above_hull_meV_per_atom": 127, "magnetic_order": "none"}, "notes_on_the_results": {"notes": ["The rest of the states lies in shells that aren't named, such as most elements' outer s, or in no orbital, as between the atoms. At the conduction-band bottom it is so large that the named shells are a poor description.", "The remaining notes are on the crystal's structure and ground state.", "Its volume ends 5% smaller than in the measured structure from which it began. The calculation leaves out thermal and zero-point expansion."]}, "run_times": {"this_property": ["Our DFT code, r²SCAN+rVV10 single point with density of states (78 atoms, 48 k-points, 320-point k-mesh for the density of states): 30 s on 16 vCPUs (AMD EPYC)."]}}